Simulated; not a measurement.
{"formula": "Sr3Pt4Sb4", "space_group": "Immm", "property": "orbital make-up of the electronic states", "method": {"name": "r²SCAN+rVV10, with Löwdin's projections of the states", "program": "our DFT code", "known_error": "In our tests on 61 crystals, our DFT code and VASP agreed within 0.05 eV on a centre and 1 point on a share nine times in ten, but another choice of orbitals often changes a share by 10 to 60% of itself, and typically moves a centre by 0.1 eV, or by 0.3 for an early metal's d and 0.7 for a metal's p."}, "notes": ["Our DFT code projects the states on free atoms' orbitals, made orthogonal by Löwdin's method, and our own script averages over energy, so counts and shares are approximate.", "A shell's centre is the mean energy of the middle 80% of its filled states, over all its element's atoms, and its marks are the means around their 10% and 90% points. Its count includes its share of the bonds, so a formally empty shell has one too.", "Energies are from the Fermi level, and states are counted down to −12 eV, or −17 for Sb 5s and Sb 5p. A shell may have gaps between its marks, so its centre is a mean and needn't be a level. Weight in a distant band can pull a mark far out, and the centre too.", "Densities of states are of both spins, and are converged to about 5%, except beside narrow peaks and in dips. Those at the Fermi level are averaged over about 0.1 eV, so beside a steep edge they take in its tail.", "The rest of the states lies in shells that aren't named, such as most elements' outer s, or in no orbital, as between the atoms. Most metals' empty p shells aren't projected on, so their neighbours' counts and shares take in part of that weight.", "The empty d shell of Sr is projected on for the shares, and not for the counts.", "The d shell of Sr is wide enough to take in part of the neighbours' states, so its weight at the Fermi level can be too high.", "These states are calculated without spin–orbit coupling, which would split Pt 5d and Sb 5p."], "structure": {"cell": {"a": 4.667, "b": 4.672, "c": 25.662}, "sites": [["Sr", "2a", 0, 0, 0], ["Sr", "4j", 0.5, 0, 0.3566], ["Pt", "4i", 0, 0, 0.4475], ["Pt", "4j", 0.5, 0, 0.1989], ["Sb", "4i", 0, 0, 0.25], ["Sb", "4j", 0.5, 0, 0.0957]], "relaxed_in": "r²SCAN+rVV10", "starting_structure": "a calculated one from the Alexandria database"}, "values": {"filled_shells": {"Pt 5d": {"electrons_per_atom": 9.2, "centre_eV": -3.38, "lower_mark_eV": -5.2, "upper_mark_eV": -1.5}, "Sb 5s": {"electrons_per_atom": 1.7, "centre_eV": -9.81, "lower_mark_eV": -11.7, "upper_mark_eV": -3.4}, "Sb 5p": {"electrons_per_atom": 3.8, "centre_eV": -3.52, "lower_mark_eV": -6.2, "upper_mark_eV": -0.7}}, "states_at_the_fermi_level_per_eV_per_atom": 0.28, "mean_states_per_eV_per_atom_in_ranges_from_the_fermi_level": {"−1.5 to 0 eV": 0.52, "−0.3 to 0 eV": 0.29, "0 to 0.3 eV": 0.4, "0 to 1.5 eV": 0.38}, "shares_at_the_fermi_level_percent": {"Sb 5p": 39, "Pt 5d": 30, "Sr 4d": 16, "Sb 5s": 5, "the rest": 9}, "states_at_the_fermi_level_per_eV_per_atom_of_its_element": {"Sr 4d": 0.17, "Pt 5d": 0.24, "Sb 5s": 0.04, "Sb 5p": 0.3}}, "ground_state": {"method": "r²SCAN+rVV10", "program": "our DFT code", "energy_above_hull_meV_per_atom": 67, "magnetic_order": "none"}, "notes_on_the_results": {"notes": ["Within 1.5 eV of the Fermi level the density of states, per eV and atom and averaged over about 0.1 eV, is highest (0.64) at the lower end of that range. Within 1.5 eV of the Fermi level it is lowest (0.24) at +1.45 eV."]}, "run_times": {"this_property": ["Our DFT code, r²SCAN+rVV10 single point with density of states, 2 runs (11 atoms, 8×8×8 k-mesh, 14×14×14 k-mesh for the density of states): 2.2 min each on 16 vCPUs (Intel Xeon).", "Of these, the runs added for the analysis of the shells (methods run: r²SCAN+rVV10) used 36 vCPU-minutes.", "Of these, the runs added for the analysis of the Fermi level (methods run: r²SCAN+rVV10) used 36 vCPU-minutes.", "A calculation may also rest on runs that weren't added for it."]}}